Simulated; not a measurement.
{"formula": "CaZnF4", "space_group": "I4_1/a", "property": "point defect", "of": {"defect": "Ni on Zn's site"}, "method": {"name": "r²SCAN supercell at one k-point, searched from several starting structures in PBEsol, corrected for its size, and set against HSE06's band edges", "program": "VASP 6.6.1, with our DFT code for the band edges and the permittivity, and pydefect 0.10.1 for the correction", "known_error": "Twenty-nine levels of Ti to Cu, nearly all in tetrahedral semiconductors, were 0.2 eV from measured ones on average, but both in gaps of over 3.5 eV were 0.8 too high; formation energies were 0.5 eV off for Schottky and Frenkel pairs, nearly all in halides, and a like calculation of neutral oxygen vacancies was 0.8 eV off."}, "notes": ["Charges from +2 to −4 were calculated, in a supercell of 60 atoms whose images lie 10.0 Å apart. There, at one mean-value k-point, away from Γ, VASP relaxed 31 defect structures with PBEsol, and then, with r²SCAN, the best at each charge that the defect held. A relaxation stops, often at its first step in the second functional, once it is predicted to gain under 4 meV more in the first or 8 meV in the second, and that gain is counted. One that runs out of steps may have up to 50 meV left. The size correction (after Kumagai and Oba) uses a static permittivity of 10.9 to 13.0 by axis.", "An electron that might trap itself beside it wasn't sought. Only the nearest neighbours are listed, so longer bonds may be left out.", "The remaining notes are on the crystal's structure and ground state.", "The gap of a halide in r²SCAN is typically 25 to 35% too narrow, by our tests."], "caution": "Some of these results are doubtful; see the notes after them.", "values": {"stable_charges": null, "transition_levels": null, "formation_energy_with_fermi_level_at_valence_band_top_eV": null, "formation_energy_with_fermi_level_in_mid_gap_eV": null}, "structure": {"origin_choice": 2, "cell": {"a": 5.256, "c": 10.988}, "sites": [["Ca", "4a", 0, 0.25, 0.125], ["Zn", "4b", 0, 0.25, 0.625], ["F", "16f", 0.1795, 0.0095, 0.2857]], "relaxed_in": "r²SCAN", "starting_structure": "a measured one from the Crystallography Open Database"}, "ground_state": {"method": "r²SCAN", "program": "our DFT code", "energy_above_hull_meV_per_atom": 13, "magnetic_order": "none"}, "notes_on_the_results": {"notes": ["The band edges are HSE06's, by our DFT code, 7.8 eV apart. Aligned by the mean electrostatic potential, HSE06's valence-band top lies 1.22 eV below r²SCAN's, and its conduction-band bottom 0.50 eV above r²SCAN's, whose gap is 6.03 eV with the supercell's settings. Unless it is said below, a deep level stays put while those edges move, so its depth changes by that edge's shift.", "The defect's levels aren't settled, since at a charge of −2 a run didn't finish or didn't settle, and at a charge of −4 the whole cell rearranged. Started from the same rearrangement, the perfect supercell gains nothing that matters in PBEsol, so the rearrangement is the defect's own, and reaches too far for this cell.", "The study goes on without counting those runs of the defect, so none of the numbers below is settled. That leaves no calculated state at a charge of −4, though one there may be stable. It may lie far lower, so any formation energy below may be far too high, and any charge beyond those that were calculated is a guess. As the Fermi level rises through the gap, the defect's charge goes from +2 to +1, then 0, then −1, then −2, then −3. (+2/+1) lies 1.24 eV above the valence-band top and 6.52 eV below the conduction-band bottom. (+1/0) lies 2.36 eV above the valence-band top and 5.40 eV below the conduction-band bottom. (0/−1) lies 6.90 eV above the valence-band top and 0.86 eV below the conduction-band bottom. (−1/−2) lies 7.08 eV above the valence-band top and 0.68 eV below the conduction-band bottom. (−2/−3) lies 7.18 eV above the valence-band top and 0.58 eV below the conduction-band bottom.", "At a charge of 0, with two unpaired electrons and 90% of the atoms' spin on one Ni, it has 6 F at 1.93 to 2.33 Å, where Zn had 4 F at 1.93 Å, and lies 0.4 Å off the site. At a charge of −1, with one unpaired electron and 91% of the atoms' spin on one Ni, it has 3 F at 1.90 to 2.04 Å, where Zn had 4 F at 1.93 Å (of which 1 F is now 2.65 Å away), and lies 0.6 Å off the site. At a charge of +1, with three unpaired electrons and 74% of the atoms' spin on one Ni, it has 6 F at 1.83 to 2.20 Å, where Zn had 4 F at 1.93 Å, and lies 0.4 Å off the site. At a charge of +2, it has 6 F at 1.78 to 1.84 Å, where Zn had 4 F at 1.93 Å, and lies 0.6 Å off the site, and 2 F atoms have moved 0.8 Å off their sites. At a charge of −2, with two unpaired electrons and 83% of the atoms' spin on one Ni, it has 3 F at 1.99 Å, where Zn had 4 F at 1.93 Å (of which 1 F is now 2.79 Å away), and lies 0.8 Å off the site, and one F atom has moved 1.4 Å away from the defect's site.", "Formation energy, not settled: 0.47 eV with the Fermi level in mid-gap (−3.13 eV at the valence-band top and −1.64 eV at the conduction-band bottom), under the conditions of growth that favour the defect most, with chemical potentials, counted from the elements at 0 K, of −4.59 eV for Ni and −5.59 eV for Zn, in equilibrium with solid ZnF₂ from the Materials Project and solid NiF₂ from the Materials Project. Where the energy is below zero, the defect would form until it had moved the Fermi level. These energies put the crystal 13 meV per atom above its competing phases of other formulas, which is within the functional's error, so it is taken as level with them, which narrows the chemical potentials' range or fixes them.", "At a charge of +1 the defect can capture an electron from the conduction-band bottom, which frees 5.40 eV. Its luminescence isn't settled, since its levels aren't, so these numbers are only for information. The atoms then move, by 2.1 amu^½ Å in mass-weighted distance, and give 1.63 eV to phonons, so the emission peaks at 3.76 eV. Of that relaxation, 0.78 eV is the correction for the cell's size, mostly for the ions' polarisation beyond it. The motion and its forces are only those within the cell. By the forces that set off that motion, the phonons' mean energy is 60 meV, and so the Huang–Rhys factor is 27. That makes the band 0.74 eV wide at half its height in the cold, and 0.81 eV at 300 K. The two states' parabolas cross 2.2 eV up, which is the classical barrier to capture without light. Any error in HSE06's gap passes into these energies.", "At a charge of −2 and −4 at least one starting structure didn't settle, or rearranged the whole cell, and is left out. Where Ni has a partly filled d or f shell, its levels are less sure, since r²SCAN misplaces such a shell. The spin isn't settled, since with one unpaired electron the charge of +1 lies only about 0.12 eV higher than with three; and with no unpaired electrons the charge of −2 lies only about 0.14 eV higher than with two.", "These further numbers aren't settled. A state at a charge of −4 isn't counted, since the whole cell rearranged. If it is counted, then by r²SCAN's own states, at +2, +1, 0, −1, −2, −3 and −4, the uncounted state at a charge of −4 misses being stable by 0.25 eV.", "The remaining notes are on the crystal's structure and ground state.", "Learned potentials relaxed some other structures of this formula and put them higher, and DFT didn't calculate them, so one may still be lower."]}, "run_times": {"this_property": ["Our DFT code, r²SCAN single point (12 atoms, 75 k-points): 7 s on 4 vCPUs (AMD EPYC).", "Our DFT code, HSE06 single point (12 atoms, 32 k-points): 13 s on 16 vCPUs (AMD EPYC).", "Our DFT code, r²SCAN single point with band energies (12 atoms, 128 k-points, bands at 4 k-points): 6 s on 4 vCPUs (AMD EPYC).", "Our DFT code, r²SCAN DFPT Γ-point phonons, permittivity and Born charges with their ground state (12 atoms, 75 k-points, further k-points of its own for the field's response): 14 s on 16 vCPUs (AMD EPYC).", "pydefect, finite-size charge corrections, 35 runs: 2 to 4 s each on 4 vCPUs (Intel Xeon), summing to 85 s.", "Its runs, timed or not, include those on the perfect crystal, and any on an element, but not those behind its hull of competing phases."]}}